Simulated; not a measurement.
{"formula": "Ca2Cd3O5", "space_group": "C2/m", "property": "Bader charges", "method": {"name": "r²SCAN, with Bader's analysis of the density", "program": "our DFT code", "known_error": "In our tests on over 100 crystals, our DFT code's and VASP's mean charges of an element differed by 0.01 e in the median, and by about 0.3 e at most, in perchlorates, where our DFT code's match a calculation with all the electrons."}, "notes": ["A Bader charge is not an oxidation state: in a salt it's usually smaller, and in an alloy it also counts how the atoms share the space.", "Our own script averages the atoms' charges, and gives any maximum of the density on a bond between two like atoms of a non-metal or metalloid to those atoms.", "The remaining notes are on the crystal's structure and ground state.", "The gap of an oxide of Zn, Cd, In or tetravalent Sn in r²SCAN is often half the real one."], "values": {"mean_charges_e": {"Ca": 1.55, "Cd": 1.21, "O": -1.35}, "mean_basin_volumes_Å3": {"Ca": 11.2, "Cd": 14.4, "O": 13.4}}, "structure": {"cell": {"a": 10.53, "b": 4.754, "c": 10.612, "beta": 90.05}, "sites": [["Ca", "4i", 0.0507, 0, 0.3499], ["Ca", "4i", 0.1503, 0, 0.0497], ["Cd", "4i", 0.2476, 0, 0.7487], ["Cd", "4i", 0.3492, 0, 0.4496], ["Cd", "4i", 0.4513, 0, 0.1507], ["O", "4i", 0.0491, 0, 0.8502], ["O", "4i", 0.1503, 0, 0.5501], ["O", "4i", 0.2522, 0, 0.2497], ["O", "4i", 0.3499, 0, 0.949], ["O", "4i", 0.4489, 0, 0.6492]], "relaxed_in": "r²SCAN", "starting_structure": "a calculated one from the Open Quantum Materials Database"}, "ground_state": {"method": "r²SCAN", "program": "our DFT code", "energy_above_hull_meV_per_atom": 0, "magnetic_order": "none"}, "run_times": {"this_property": ["Our DFT code, r²SCAN single point with Bader charges (20 atoms, 160 k-points): 14 s on 16 vCPUs (Intel Xeon)."]}}